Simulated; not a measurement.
{"formula": "HgCd2O3", "space_group": "R-3m", "property": "point defect", "of": {"defect": "Cl on O's site", "site": ["O", "3b", 0, 0, 0.5]}, "method": {"name": "r²SCAN supercell at one k-point, searched from several starting structures in PBEsol, relaxed in VASP, given its energies by single points in our DFT code, corrected for its size, and set against HSE06's band edges", "program": "VASP 6.6.1 for the supercells' structures, with our DFT code for their energies, our DFT code for the band edges and the permittivity, and pydefect 0.10.1 for the correction", "known_error": "Twenty donors' levels were 0.15 eV from measured ones on average, but the seven deeper than 0.1 eV were 0.4 off and the worst 1.4; formation energies were 0.5 eV off for Schottky and Frenkel pairs, nearly all in halides, and a like calculation of neutral oxygen vacancies was 0.8 eV off. All those tests but the oxygen vacancies' had VASP's energies for the supercells, and not our DFT code's. The cells weren't relaxed again in our DFT code, which would usually change the energies only slightly."}, "notes": ["Charges from +1 to −1 were calculated, in a supercell of 54 atoms whose images lie 10.3 Å apart. There, at one mean-value k-point, away from Γ, VASP relaxed eleven defect structures with PBEsol, and then, with r²SCAN, the best at each charge that the defect held. A relaxation stops, often at its first step in the second functional, once it is predicted to gain under 4 meV more in the first or 8 meV in the second, and that gain is counted. One that runs out of steps may have up to 50 meV left. The size correction (after Kumagai and Oba) uses a static permittivity of 11.8 to 12.6 by axis. Of two sites it is on the one that is lowest at a charge of +1, by 0.68 eV in PBEsol. Its other charges were started only there, and on another site its levels may differ.", "Only the nearest neighbours are listed, so longer bonds may be left out.", "The remaining notes are on the crystal's structure and ground state.", "The gap of an oxide of Zn, Cd, In or tetravalent Sn in r²SCAN is often half the real one."], "caution": "Some of these results are doubtful; see the notes after them.", "values": {"host_band_gap_eV": 1.31, "stable_charges": [1, 0], "further_charges_may_be_stable": true, "transition_levels": [{"charges": "+1/0", "above_valence_band_eV": 1.3, "below_conduction_band_eV": 0.02, "kind": "shallow donor"}], "formation_energy_with_fermi_level_at_valence_band_top_eV": {"+1": -0.23, "0": 1.07}, "formation_energy_with_fermi_level_in_mid_gap_eV": 0.43, "growth_for_these_energies": {"chemical_potentials_from_elements_at_0_K_eV": {"Cl": -1.43, "O": -0.9}, "in_equilibrium_with": ["the phases into which the crystal would decompose, in its place", "elemental Hg", "solid CdO from the Materials Project", "solid HgCdO₂ from the Materials Project", "solid Hg₃OCl from the Materials Project"]}}, "structure": {"cell": {"a": 3.42, "c": 26.827}, "sites": [["Hg", "3a", 0, 0, 0], ["Cd", "6c", 0, 0, 0.2161], ["O", "3b", 0, 0, 0.5], ["O", "6c", 0, 0, 0.0736]], "relaxed_in": "r²SCAN", "starting_structure": "a calculated one from the Alexandria database"}, "ground_state": {"method": "r²SCAN", "program": "our DFT code", "energy_above_hull_meV_per_atom": 7, "magnetic_order": "none"}, "notes_on_the_results": {"notes": ["Aligned by the mean electrostatic potential, HSE06's valence-band top lies 0.66 eV below r²SCAN's, and its conduction-band bottom 0.26 eV above r²SCAN's, whose gap is 0.39 eV with the supercell's settings. These values leave out spin–orbit coupling, which widens the ground state's gap by 0.03 eV. Unless it is said below, a deep level stays put while those edges move, so its depth changes by that edge's shift.", "The formation energies and levels are from single points in our DFT code with r²SCAN, at the same k-point, on the structures that VASP relaxed: the perfect cell's and the defect's at a charge of +1. The elements' energies are our DFT code's too, as the chemical potentials are. The structures, the spins, the orbitals that decide which states count and the band masses are VASP's. So are r²SCAN's own gap and band edges above.", "The level (+1/0) is shallow: no deeper state of its electron was found by a search that began in PBEsol, and a hydrogen-like model with a calculated band mass of 0.2 free-electron masses binds it by roughly 0.019 eV.", "At a charge of +1, it has 6 Cd at 2.60 Å and 4 O at 3.12 Å, where O had 6 Cd at 2.38 Å and 4 O at 3.18 Å.", "By these energies the crystal can't form from O₂ at 1000 K and 1 bar (−1.10 eV for O), so, of the growths that its competing phases allow, the one that needs the least of that gas is taken, whether or not it is the best. These energies put the crystal 7 meV per atom above its competing phases of other formulas, which is within the functional's error, so it is taken as level with them, which narrows the chemical potentials' range or fixes them.", "At a charge of −1 the extra electrons spread widely from each of the search's usual starting structures that settled in PBEsol, whose conduction band lies too low. So four distorted starting structures were relaxed again at a k-point where that band lies 0.92 eV higher. None gave a settled structure with those electrons localised in the gap. A DX centre isn't ruled out.", "With the Fermi level less than 0.23 eV above the valence-band top its energy is below zero, so it would form until it had pushed the Fermi level back."]}, "run_times": {"this_property": ["Our DFT code, r²SCAN single point, 3 runs: from 15 s (6 atoms, 98 k-points) to 32 s (54 atoms, 1 k-point) on 4 vCPUs (Intel Xeon), summing to 74 s.", "Our DFT code, HSE06 single point with band energies, 2 runs (6 atoms, 169 k-points): 24 s (bands at 1 k-point) and 40 s (bands at 3 k-points) on 16 vCPUs (AMD EPYC).", "Our DFT code, r²SCAN single point with band energies (6 atoms, 432 k-points, bands at 4 k-points): 6 s on 4 vCPUs (AMD EPYC).", "Our DFT code, r²SCAN DFPT Γ-point phonons, permittivity and Born charges with their ground state (6 atoms, 512 k-points, 1,352-point k-mesh for the density and further k-points of its own for the field's response): 15 min on 4 vCPUs (Intel Xeon Platinum 8488C).", "pydefect, finite-size charge corrections, 10 runs: 2 s each on 4 vCPUs, summing to 20 s.", "Its runs, timed or not, include those on the perfect crystal, and any on an element, but not those behind its hull of competing phases."]}}